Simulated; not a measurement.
{"formula": "MgRuAl11", "space_group": "C2/m", "property": "plasma frequency and Fermi velocity", "method": {"name": "r²SCAN", "program": "The DFT code and BoltzTraP2 26.3.1", "known_error": "In our tests on 28 metals, its plasma frequencies missed the measured ones by 13% in the median and were mostly too high, most of all in the magnets Fe and FeSn, at 1.7 and 2.6 times the measured."}, "notes": ["BoltzTraP2 interpolated the bands from 6280 irreducible k-points. The sums over the Fermi surface are at 300 K, without spin–orbit coupling. The plasma frequency is Drude's, unscreened. All electrons are taken to have one mean free path λ, which isn't calculated. Correlations that make electrons heavier are left out."], "values": {"plasma_frequency_eV": 5.27, "rms_fermi_velocity_1e5_m_per_s": 6.42, "resistivity_times_mean_free_path_1e-16_ohm_m2": 12.6, "lowest_plasma_frequency_eV": 4.47, "highest_plasma_frequency_eV": 5.66, "resistivity_times_mean_free_path_along_best_axis_1e-16_ohm_m2": 10.9, "resistivity_times_mean_free_path_along_worst_axis_1e-16_ohm_m2": 16.5}, "structure": {"cell": {"a": 5.196, "b": 12.853, "c": 6.833, "beta": 110.5}, "sites": [["Mg", "2a", 0, 0, 0], ["Ru", "2d", 0, 0.5, 0.5], ["Al", "2c", 0, 0, 0.5], ["Al", "4e", 0.25, 0.25, 0], ["Al", "8j", 0.1012, 0.3943, 0.2165], ["Al", "8j", 0.1834, 0.1718, 0.3581]], "relaxed_in": "r²SCAN", "starting_structure": "a calculated one from the Alexandria database"}, "ground_state": {"method": "r²SCAN", "program": "dft", "energy_above_hull_meV_per_atom": 80, "magnetic_order": "none"}, "notes_on_the_results": {"notes": ["The plasma frequency is 5.66 eV at 16° from c, 5.59 at 16° from the normal to the bc plane and 4.47 along b, with a root mean square of 5.27. On their own k-mesh, these sums have 0.42 states per eV and atom at the Fermi level.", "The resistivity times λ is 10.9 × 10⁻¹⁶ Ω m² along c, 11.6 normal to the bc plane and 16.5 along b, with a harmonic mean of 12.6."]}, "run_times": {"this_property": ["r²SCAN single point with band energies, 13 runs (13 atoms, 240 k-points): from 8 s (bands at 114 k-points) to 31 s (bands at 1,570 k-points) on 16 vCPUs (AMD EPYC), summing to 3.8 min.", "BoltzTraP2, band interpolation and Boltzmann transport, 4 runs (13 atoms, 7 bands): from 6 s (114 irreducible k-points) to 27 s (2,191 irreducible k-points) on 4 vCPUs (AMD EPYC), summing to 51 s.", "BoltzTraP2, band interpolation and Boltzmann transport (13 atoms, 7 bands, 6,280 irreducible k-points): 3.4 min on 32 vCPUs (AMD EPYC).", "Together these used 2.9 vCPU-hours."]}}